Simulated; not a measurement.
{"formula": "AcCoIO6", "space_group": "P312", "property": "electric field gradients and quadrupole couplings", "method": {"name": "r²SCAN", "program": "dft", "known_error": "In our tests on 74 crystals, none a known magnet or with a U, 83 quadrupole couplings lay typically 10% from the measured ones, but small ones can be far off, and in four salts with nearly degenerate d orbitals Fe's Mössbauer splittings were mostly 1.6 to 3 times too large."}, "notes": ["The gradients are for atoms at rest. Vzz is the tensor's principal value of largest size. A coupling is the size of eQVzz/h, for the isotope's tabulated quadrupole moment Q (Stone, IAEA, INDC(NDS)-0833, 2021).", "Spin–orbit coupling is left out, which can move the gradients at and beside I. In our tests it moved some heavy elements' by next to nothing, and Bi's in Bi₂Se₃ by over half.", "We haven't compared a gradient at Ac with measurement, so the known error doesn't cover it.", "The gradients are those of the magnetic state, whose order, uneven filling of the orbitals or slight distortion can give a site a gradient or an asymmetry that the structure's symmetry forbids. Where it makes a site's atoms differ, the largest is given. An NQR line leaves out the hyperfine field of that order, which would split it.", "The remaining notes are on the crystal's structure and ground state.", "r²SCAN can choose the wrong magnetic order, or give one to a crystal that really has none."], "caution": "The crystal's structure or ground state is in some doubt; see the notes after the results.", "values": {"sites": {"Co": {"Vzz_1e21_V_per_m2": 11.0, "asymmetry": 0.29, "isotope": "59Co", "quadrupole_coupling_size_MHz": 112, "highest_NQR_line_MHz": 23.8}, "Ac": {"Vzz_1e21_V_per_m2": -25.0, "asymmetry": 0.05}, "I": {"Vzz_1e21_V_per_m2": 1.3, "asymmetry": 0.33, "Vzz_axis": "at 65° to its shortest bond (to O)", "isotope": "127I", "quadrupole_coupling_size_MHz": 21.7, "highest_NQR_line_MHz": 6.37}, "O": {"Vzz_1e21_V_per_m2": 13.6, "asymmetry": 0.23, "isotope": "17O", "quadrupole_coupling_size_MHz": 8.41, "highest_NQR_line_MHz": 2.5}}}, "structure": {"cell": {"a": 5.275, "c": 5.319}, "sites": [["Co", "1a", 0, 0, 0], ["Ac", "1d", "1/3", "2/3", 0.5], ["I", "1e", "2/3", "1/3", 0], ["O", "6l", 0.3599, 0.0553, 0.7958]], "relaxed_in": "r²SCAN", "starting_structure": "a calculated one from the Alexandria database"}, "ground_state": {"method": "r²SCAN", "program": "dft", "energy_above_hull_meV_per_atom": 22, "magnetic_order": "antiferromagnetic"}, "notes_on_the_results": {"notes": ["By Löwdin's projections, I's p orbital along the axis of Vzz holds 0.82 electrons, and the two across it 0.83 each on average. These counts move charge from anions to cations, so they compare only between sites with like neighbours, and to about 0.03 electron. In our tests an imbalance of under 0.2 electron followed the gradient poorly.", "The remaining notes are on the crystal's structure and ground state.", "In its magnetic order, a distortion strains the crystal by up to 0.4% and shifts atoms by up to 0.02 Å, which is averaged out in the structure that is given.", "Without a U, the gap in r²SCAN of a compound with moments on an open d shell can be several times too narrow."]}, "run_times": {"this_property": ["r²SCAN single point with electric field gradients (36 atoms, 96 k-points, spin-polarised): 3.4 min on 16 vCPUs (Intel Xeon).", "r²SCAN single point (36 atoms, 96 k-points, spin-polarised): 5.5 min on 16 vCPUs (Intel Xeon).", "Together these used 2.4 vCPU-hours."]}}